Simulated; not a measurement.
{"formula": "Ti3O5", "space_group": "C2/m", "property": "surface energy and band edges", "of": {"face": "(2 0 -1)", "termination": "O, with Ti2O2 at 0.44 Å beneath it as cut"}, "method": {"name": "r²SCAN+U (U = 1.4 eV on Ti) on a slab", "program": "dft", "known_error": "Magnets with a gap are untested, and on ten faces of other crystals ionisation energies were on average 0.8 eV too low in r²SCAN and 0.4 eV off in HSE06, and up to 1.7 and 1.1 too low. No slab in those tests had a U."}, "notes": ["The slab was started in the crystal's magnetic order, and no other was tried at the face.", "The moments are sizes, for each element's outermost atoms, however deep those lie. Each is within a sphere whose radius is about 0.4 of its atom's shortest bond, so a change in that bond at the face changes the value by that alone.", "The cut breaks 14.9 Ti–O (1.98 to 2.17 Å) and 2.5 Ti–Ti (2.79 Å) bonds per nm², for the two new faces together.", "The slab is bare and stoichiometric. A learned potential (PET-OMat) chose its cut and starting positions, from which r²SCAN+U relaxed it, with its middle held. A reconstruction may have been missed.", "The remaining notes are on the crystal's structure and ground state.", "A real form can lie above another if it is made at high pressure or temperature. DFT can also misrank two forms, as r²SCAN puts rutile above anatase, and hcp Co above bcc.", "r²SCAN+U can choose the wrong magnetic order, or give one to a crystal that really has none.", "A U can give moments to a compound with one d electron that really has none, as it does the metal SrVO₃, and VO₂, whose ions really pair."], "caution": "Some of these results are doubtful; see the notes after them.", "structure": {"cell": {"a": 9.949, "b": 3.808, "c": 9.506, "beta": 91.58}, "sites": [["Ti", "4i", 0.0605, 0, 0.3579], ["Ti", "4i", 0.1336, 0, 0.0479], ["Ti", "4i", 0.2144, 0, 0.7318], ["O", "4i", 0.0465, 0, 0.8462], ["O", "4i", 0.1249, 0, 0.5631], ["O", "4i", 0.2467, 0, 0.2435], ["O", "4i", 0.3187, 0, 0.9384], ["O", "4i", 0.3991, 0, 0.6583]], "relaxed_in": "r²SCAN+U (U = 1.4 eV on Ti)", "starting_structure": "a measured one from the Crystallography Open Database", "slab": {"atoms": 80, "thickness_A": 22.3, "surface_cell": {"a": 3.81, "b": 10.78, "gamma": 79.8}}}, "values": {"surface_energy_J_per_m2": 1.12, "ionisation_energy_eV": 3.76, "electron_affinity_eV": 3.12, "gap_at_face_eV": 0.65, "tensile_surface_stress_averaged_over_directions_N_per_m": 2.1, "outer_atoms_move_out_from_slab_middle_A": {"O": 0.06}, "moment_within_spheres_of_topmost_atoms_μB": {"Ti": 0.59}, "their_moment_within_spheres_in_the_crystal_μB": {"Ti": 0.58}}, "ground_state": {"method": "r²SCAN+U", "program": "dft", "energy_above_hull_meV_per_atom": 24, "magnetic_order": "antiferromagnetic"}, "notes_on_the_results": {"notes": ["A calculation of the band edges in HSE06 failed.", "In the slab's middle, the orbitals that have a U started from the crystal's own filling. Near its faces they went on from a thinner slab's, which had started from that too. The free atoms were slightly shaken. Some or all of the outer Ti ions ended in another filling than the crystal's. The outer ions' other fillings weren't searched, and one may lie lower.", "Another cut of this face, which the learned potential puts about as low or lower, wasn't calculated to the end or failed a check.", "The remaining notes are on the crystal's structure and ground state.", "The crystal lies 24 meV per atom above another structure of this formula, one from our own calculations in space group Cmc2_1."]}, "run_times": {"this_property": ["The learned potential PET-OMat, first guess at the structure, which DFT may not use (16 atoms): 7 s on 4 vCPUs (AMD EPYC).", "The learned potential PET-OMat, screening and relaxations of candidate slabs, 4 runs: from 50 s (at most 96 atoms, 1 face) to 4.7 min (at most 96 atoms, 15 faces) on 16 vCPUs (AMD EPYC), summing to 9.6 min.", "r²SCAN+U relaxation in a fixed cell, 9 runs (spin-polarised): from 4.9 min (16 atoms, 192 k-points, 7 steps) to 2.1 h (96 atoms, 9 k-points, cell with vacuum, 12 steps) on 16 vCPUs (AMD EPYC), summing to 5.1 h.", "r²SCAN+U relaxation in a fixed cell, 2 runs (spin-polarised, cell with vacuum): 47 min (48 atoms, 18 k-points, 11 steps) and 2.0 h (144 atoms, 9 k-points, 8 steps) on 32 vCPUs (AMD EPYC).", "r²SCAN+U single point, 13 runs (spin-polarised): from 45 s (16 atoms, 162 k-points) to 24 min (80 atoms, 24 k-points, cell with vacuum) on 16 vCPUs, summing to 68 min.", "r²SCAN+U single point, 2 runs (spin-polarised, cell with vacuum): 10 min (48 atoms, 90 k-points) and 18 min (144 atoms, 9 k-points) on 32 vCPUs (AMD EPYC).", "r²SCAN+U single point with band energies, 2 runs (spin-polarised): 36 s (16 atoms, 108 k-points, bands at 1 k-point) and 9.7 min (48 atoms, 48 k-points, bands at 46 k-points, cell with vacuum) on 16 vCPUs (AMD EPYC).", "r²SCAN+U single point with band energies (16 atoms, 60 k-points, bands at 1 k-point, spin-polarised): 59 s on 4 vCPUs (AMD EPYC).", "r²SCAN+U single point with band energies, 2 runs (spin-polarised, cell with vacuum): 15 min (80 atoms, 24 k-points, bands at 26 k-points) and 69 min (144 atoms, 9 k-points, bands at 14 k-points) on 32 vCPUs.", "HSE06 single point, 2 runs (spin-polarised): 8.3 min (16 atoms, 60 k-points) and 2.8 h (32 atoms, 20 k-points, cell with vacuum) on 16 vCPUs (AMD EPYC).", "HSE06 single point, with its SCF unconverged, 3 runs (spin-polarised, cell with vacuum): from 5.2 min (32 atoms, 20 k-points) to 13 min (48 atoms, 10 k-points) on 16 vCPUs (AMD EPYC), summing to 24 min.", "HSE06 single point, with its SCF unconverged, 2 runs (96 atoms, 4 k-points, spin-polarised, cell with vacuum): 19 to 56 min each on 32 vCPUs (AMD EPYC).", "r²SCAN+U relaxation in a fixed cell, with its SCF unconverged (48 atoms, 18 k-points, spin-polarised, cell with vacuum): 11 min on 16 vCPUs (AMD EPYC).", "Together these used 351 vCPU-hours.", "These runs were for 4 cuts of its faces together."]}}